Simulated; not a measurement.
{"formula": "C18H14N2S4", "space_group": "P2_1/c", "property": "electric field gradients and quadrupole couplings", "method": {"name": "r²SCAN+rVV10", "program": "dft", "known_error": "In our tests on 74 crystals, 83 quadrupole couplings of various elements lay typically 10% from the measured ones, and within 25% four times in five, though small ones can be far off."}, "notes": ["The gradients are for atoms at rest. Vzz is the tensor's principal value of largest size. A coupling is the size of eQVzz/h, for the isotope's tabulated quadrupole moment Q (Stone, IAEA, INDC(NDS)-0833, 2021). A site's number counts its element's sites in the structure's order.", "Our tests had no ²H, and no ¹⁴N in a molecule. Where water or a CH₃, NH₃ or NH₄ group turns, a measured coupling is an average, and can be far smaller.", "The remaining notes are on the crystal's structure and ground state.", "In a crystal of molecules, the gap in r²SCAN+rVV10 was typically 35 to 45% narrower than by G₀W₀ in our tests."], "caution": "Some of these results are doubtful; see the notes after them.", "values": {"sites": {"C1": {"Vzz_1e21_V_per_m2": 1.37, "asymmetry": 0.93}, "C2": {"Vzz_1e21_V_per_m2": 1.61, "asymmetry": 0.5}, "C3": {"Vzz_1e21_V_per_m2": -1.7, "asymmetry": 0.78}, "C4": {"Vzz_1e21_V_per_m2": 1.52, "asymmetry": 0.41}, "C5": {"Vzz_1e21_V_per_m2": 3.3, "asymmetry": 0.22}, "C6": {"Vzz_1e21_V_per_m2": 1.71, "asymmetry": 0.16}, "C7": {"Vzz_1e21_V_per_m2": 0.62, "asymmetry": 0.14}, "C8": {"Vzz_1e21_V_per_m2": 1.5, "asymmetry": 0.36}, "C9": {"Vzz_1e21_V_per_m2": -2.17, "asymmetry": 0.62}, "H1": {"Vzz_1e21_V_per_m2": 2.96, "asymmetry": 0.07, "isotope": "2H", "quadrupole_coupling_size_MHz": 0.204, "highest_NQR_line_MHz": 0.157}, "H2": {"Vzz_1e21_V_per_m2": 2.76, "asymmetry": 0.02, "isotope": "2H", "quadrupole_coupling_size_MHz": 0.191, "highest_NQR_line_MHz": 0.144}, "H3": {"Vzz_1e21_V_per_m2": 2.69, "asymmetry": 0.07, "isotope": "2H", "quadrupole_coupling_size_MHz": 0.186, "highest_NQR_line_MHz": 0.142}, "H4": {"Vzz_1e21_V_per_m2": 2.79, "asymmetry": 0.03, "isotope": "2H", "quadrupole_coupling_size_MHz": 0.193, "highest_NQR_line_MHz": 0.146}, "H5": {"Vzz_1e21_V_per_m2": 2.66, "asymmetry": 0.06, "isotope": "2H", "quadrupole_coupling_size_MHz": 0.184, "highest_NQR_line_MHz": 0.141}, "H6": {"Vzz_1e21_V_per_m2": 2.84, "asymmetry": 0.03, "isotope": "2H", "quadrupole_coupling_size_MHz": 0.196, "highest_NQR_line_MHz": 0.149}, "H7": {"Vzz_1e21_V_per_m2": 2.97, "asymmetry": 0.1, "isotope": "2H", "quadrupole_coupling_size_MHz": 0.205, "highest_NQR_line_MHz": 0.159}, "N": {"Vzz_1e21_V_per_m2": -8.35, "asymmetry": 0.04, "Vzz_axis": "at 88° to its shortest bond (to C)", "isotope": "14N", "quadrupole_coupling_size_MHz": 4.13, "highest_NQR_line_MHz": 3.14}, "S1": {"Vzz_1e21_V_per_m2": -20.2, "asymmetry": 0.98, "isotope": "33S", "quadrupole_coupling_size_MHz": 33.9, "highest_NQR_line_MHz": 19.5}, "S2": {"Vzz_1e21_V_per_m2": 18.2, "asymmetry": 0.77, "isotope": "33S", "quadrupole_coupling_size_MHz": 30.5, "highest_NQR_line_MHz": 16.7}}}, "structure": {"cell": {"a": 8.457, "b": 12.661, "c": 7.951, "beta": 103.66}, "sites": [["C", "4e", 0.0236, 0.0532, 0.2125], ["C", "4e", 0.0561, 0.515, 0.4521], ["C", "4e", 0.1207, 0.1223, 0.472], ["C", "4e", 0.1605, 0.1655, 0.6404], ["C", "4e", 0.1849, 0.6178, 0.1322], ["C", "4e", 0.1944, 0.0506, 0.2416], ["C", "4e", 0.2455, 0.7232, 0.2131], ["C", "4e", 0.2558, 0.0945, 0.4069], ["C", "4e", 0.3257, 0.1694, 0.7026], ["H", "4e", 0.0753, 0.1918, 0.7141], ["H", "4e", 0.1658, 0.7123, 0.6534], ["H", "4e", 0.1851, 0.6157, -0.0051], ["H", "4e", 0.2524, 0.7227, 0.352], ["H", "4e", 0.2631, 0.5531, 0.194], ["H", "4e", 0.3671, 0.7389, 0.1948], ["H", "4e", 0.3911, 0.1976, 0.8277], ["N", "4e", 0.0204, 0.5953, 0.1462], ["S", "4e", 0.2579, 0.0038, 0.0633], ["S", "4e", 0.4333, 0.1206, 0.5584]], "relaxed_in": "r²SCAN+rVV10", "starting_structure": "a measured one from the Crystallography Open Database"}, "ground_state": {"method": "r²SCAN+rVV10", "program": "dft", "energy_above_hull_meV_per_atom": 225, "magnetic_order": "none"}, "notes_on_the_results": {"notes": ["Among the atoms of N, Vzz lies along 2 different directions.", "By Löwdin's projections, N's p orbital along the axis of Vzz holds 1.56 electrons, and the two across it 1.18 each on average. These counts move charge from anions to cations, so they compare only between sites with like neighbours, and to about 0.03 electron. In our tests such counts followed large changes of a gradient, but not always those of about 10%.", "Where the asymmetry is near 1, Vzz's sign and axis say little."]}, "run_times": {"this_property": ["r²SCAN+rVV10 single point with electric field gradients (76 atoms, 48 k-points): 39 s on 16 vCPUs (Intel Xeon).", "r²SCAN+rVV10 single point (76 atoms, 48 k-points): 21 s on 16 vCPUs (AMD EPYC).", "Together these used 16 vCPU-minutes."]}}